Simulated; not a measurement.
{"formula": "AlO(OH)", "space_group": "Pnma", "property": "the elastic constants, and the bulk, shear and Young's moduli", "method": {"name": "small strains, starting from the crystal as relaxed in SCAN", "program": "VASP 6.6.1", "run_in": "SCAN", "as_run": ["VASP strained the relaxed crystal, in SCAN."], "in_general": "The cell is strained slightly along each independent direction, its atoms are relaxed, and the elastic constants are read from the stresses, in the ground state's own method and magnetic order. The moduli are Hill's means for a dense polycrystal at 0 K. They say how a perfect crystal gives at first, and nothing of when it yields or breaks. Our DFT code, VASP or ABINIT gives the forces and stresses, and our own scripts fit the constants to them. Outside our DFT code they also relax the atoms, and they correct VASP's stress for its cutoff."}, "notes": ["VASP strained the relaxed crystal, in SCAN."], "caution": "Some of these results are doubtful; see the notes after them.", "values": {"bulk_modulus_in_GPa": null, "shear_modulus_in_GPa": null, "Young's_modulus_in_GPa": null}, "structure": {"cell": {"a": 9.39, "b": 2.836, "c": 4.383}, "sites": [["Al", "4c", 0.144, 0.25, 0.0462], ["O", "4c", 0.3017, 0.25, 0.7903], ["O", "4c", 0.4461, 0.25, 0.303], ["H", "4c", 0.4111, 0.25, 0.0881]], "relaxed_in": "SCAN", "starting_structure": "a measured one from the Crystallography Open Database"}, "notes_on_the_results": {"notes": ["Stiffness: no reliable result. Two cells with opposite strains lie on average 0.06 meV per atom lower than they would if their stress were linear in the strain, so the stresses give no reliable elastic constants. That happens where the atoms are about to shift off their places, and any strain of that kind tips them.", "A linear fit to the stresses all the same gives, in GPa, C₁₁ = 355, C₁₂ = 102, C₁₃ = 78.8, C₂₂ = 415, C₂₃ = 53.8, C₃₃ = 270, C₄₄ = 107, C₅₅ = 124, C₆₆ = 136 (atoms relaxed under strains of about 1%, x along a and y in the plane of a and b). Hill's mean of those gives a bulk modulus of 164 GPa and a shear modulus of 126 GPa. These numbers may be far off, and don't count as results."]}, "run_times": {"this_calculation": ["The learned potential PET-OMat, finite-difference Hessian to precondition DFT's relaxation, 7 runs (16 atoms): 11 to 14 s each on 4 vCPUs (Intel Xeon), summing to 89 s.", "VASP, SCAN relaxation in a fixed cell for the elastic constants, 7 runs (16 atoms, 160 k-points): from 2.9 min (4 steps) to 5.5 min (5 steps) on 16 vCPUs, summing to 27 min.", "Together these used 7.3 vCPU-hours."]}}